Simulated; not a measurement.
{"formula": "Rh2NiAl", "space_group": "P4/mmm", "property": "electric field gradients and quadrupole couplings", "method": {"name": "r²SCAN", "program": "our DFT code", "known_error": "In our tests on 74 crystals, none a known magnet or with a U, 83 quadrupole couplings lay typically 10% from the measured ones, but small ones can be far off, and in four salts with nearly degenerate d orbitals Fe's Mössbauer splittings were mostly 1.6 to 3 times too large."}, "notes": ["The gradients are for atoms at rest. Vzz is the tensor's principal value of largest size. A coupling is the size of eQVzz/h, for the isotope's tabulated quadrupole moment Q (Stone, IAEA, INDC(NDS)-0833, 2021).", "The gradient at Ni is less sure than the known error says. In our repeats of gradients over 0.3 × 10²¹ V/m² that passed our other checks, our DFT code's and VASP's sizes differed by over a quarter at 17 of 48 sites of Ni and 12 of 44 of Ir, against 4% of all others.", "The gradients are those of the magnetic state, whose order, uneven filling of the orbitals or slight distortion can give a site a gradient or an asymmetry that the structure's symmetry forbids. Where it makes a site's atoms differ, the largest is given. An NQR line leaves out the hyperfine field of that order, which would split it.", "The remaining notes are on the crystal's structure and ground state.", "r²SCAN can give a metal moments that are too large, or that the real one lacks, and can choose the wrong order."], "caution": "Some of these results are doubtful; see the notes after them.", "values": {"sites": {"Rh": {"Vzz_1e21_V_per_m2": 0.51, "asymmetry": 0.32}, "Ni": {"Vzz_1e21_V_per_m2": 2.58, "asymmetry": 0.0, "isotope": "61Ni", "quadrupole_coupling_size_MHz": 10.1, "highest_NQR_line_MHz": 5.06}, "Al": {"Vzz_1e21_V_per_m2": 0.23, "asymmetry": 0.0, "Vzz_axis": "along c", "isotope": "27Al", "quadrupole_coupling_size_MHz": 0.822, "highest_NQR_line_MHz": 0.247}}}, "structure": {"cell": {"a": 4.143, "c": 2.977}, "sites": [["Rh", "2e", 0, 0.5, 0.5], ["Ni", "1a", 0, 0, 0], ["Al", "1c", 0.5, 0.5, 0]], "relaxed_in": "r²SCAN", "starting_structure": "a calculated one from the Open Quantum Materials Database"}, "ground_state": {"method": "r²SCAN", "program": "our DFT code", "energy_above_hull_meV_per_atom": 24, "magnetic_order": "antiferromagnetic"}, "notes_on_the_results": {"notes": ["By Löwdin's projections, Al's p orbital along the axis of Vzz holds 0.71 electrons, and the two across it 0.80 each on average. These counts move charge from anions to cations, so they compare only between sites with like neighbours, and to about 0.03 electron. In our tests an imbalance of under 0.2 electron followed the gradient poorly.", "At Rh and Ni, a coarser mesh of k-points may change the gradient by up to a quarter, or by 0.04 × 10²¹ V/m² where it is small."]}, "run_times": {"this_property": ["Our DFT code, r²SCAN single point with electric field gradients, 2 runs (8 atoms, spin-polarised): 29 s (1,792 k-points) and 47 s (3,872 k-points) on 16 vCPUs (AMD EPYC).", "Our DFT code, r²SCAN single point (8 atoms, 2,016 k-points, spin-polarised): 35 s on 16 vCPUs (AMD EPYC).", "Together these used 30 vCPU-minutes."]}}